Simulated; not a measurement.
{"material": "amorphous Hf₆₄Si₂₂Zr₁₄ oxide", "nominal_atomic_percent": {"Hf": 21.33, "O": 66.67, "Si": 7.33, "Zr": 4.67}, "how_its_cells_were_made": "The learned potential PET-MAD-S 1.6 cooled 6 melts of about 100 atoms (starting temperature 4100 to 4500 K) at 90 to 99 K/ps, with its pressure corrected to DFT's, to 45% of their starting temperature, and then to 300 K in a few ps. VASP, in r²SCAN+rVV10 without spin, then relaxed each glass's atoms and volume at 0 K. Springs kept the hot anions from pairing. So fast a quench leaves more disorder than a real glass has, and the composition may really crystallise or unmix.", "cell": "Number 5 of 6. One cell's values scatter about the glass's.", "atoms_in_the_cell": {"Hf": 22, "O": 68, "Si": 8, "Zr": 4}, "structure": {"method": "A learned potential's quench, last relaxed in r²SCAN+rVV10 by our DFT code.", "cubic_cell_side_angstrom": 10.858, "positions_angstrom": {"Hf": [[9.61, 5.82, 9.56], [3.52, 10.68, 4.08], [4.04, 6.62, 1.25], [7.04, 9.07, 5.17], [4.54, 2.85, 6.76], [10.22, 8.41, 1.81], [7.47, 3.71, 4.9], [1.01, 2.58, 4.93], [4.47, 3.94, 10.35], [9.67, 4.98, 2.04], [2.66, 1.42, 9.59], [1.38, 10.82, 6.94], [9.29, 2.65, 7.2], [6.95, 5.02, 8.06], [6.67, 1.58, 9.08], [5.41, 6.11, 5.72], [9.85, 10.7, 9.53], [1.17, 7.21, 7.95], [4.55, 2.65, 3.32], [4.65, 10.21, 7.1], [7.08, 6.85, 0.83], [5.05, 10.11, 10.74]], "O": [[7.49, 2.27, 0.5], [6.12, 6.95, 7.51], [1.25, 8.49, 1.1], [8.02, 8.63, 1.95], [7.44, 10.46, 3.78], [2.62, 3.3, 3.47], [0.73, 6.13, 9.72], [6.6, 9.56, 7.02], [3.77, 3.0, 8.66], [1.83, 8.54, 9.31], [0.11, 1.61, 3.55], [8.94, 7.88, 5.74], [10.18, 6.61, 7.65], [0.05, 1.42, 6.44], [4.8, 9.27, 8.81], [8.97, 4.81, 4.04], [3.11, 0.63, 7.7], [5.05, 9.84, 5.09], [5.68, 6.97, 2.19], [8.82, 2.27, 5.22], [2.04, 0.68, 5.11], [5.08, 4.71, 7.29], [8.68, 1.28, 8.49], [9.32, 2.96, 2.12], [1.16, 3.23, 8.8], [2.8, 10.55, 10.73], [2.75, 9.17, 6.46], [1.09, 7.28, 5.63], [5.34, 4.13, 4.83], [2.65, 2.83, 0.15], [8.62, 0.44, 1.94], [7.7, 6.51, 9.48], [4.48, 1.63, 5.03], [7.56, 4.82, 1.5], [6.01, 10.43, 1.59], [8.92, 4.3, 8.41], [9.84, 9.42, 0.07], [6.75, 2.77, 3.11], [3.92, 0.95, 2.57], [9.28, 6.65, 0.79], [0.87, 4.74, 4.37], [2.62, 8.87, 3.87], [10.07, 4.34, 0.0], [7.54, 5.35, 6.08], [0.83, 0.4, 8.91], [3.72, 8.42, 0.44], [3.02, 5.85, 2.83], [10.3, 6.76, 3.2], [0.9, 4.64, 1.84], [2.49, 3.18, 6.39], [3.67, 6.94, 5.49], [3.01, 5.34, 10.82], [0.05, 3.96, 6.53], [6.44, 7.36, 4.63], [5.42, 5.76, 10.82], [8.84, 9.1, 8.3], [10.27, 9.66, 3.36], [5.21, 3.42, 1.36], [6.29, 8.36, 10.68], [10.01, 1.39, 10.81], [7.19, 3.05, 6.96], [5.56, 1.16, 7.48], [8.96, 10.32, 5.89], [6.94, 10.58, 9.76], [2.1, 5.49, 7.58], [0.18, 9.18, 7.12], [6.3, 3.6, 9.46], [4.81, 1.22, 10.13]], "Si": [[2.24, 8.99, 10.8], [1.91, 4.75, 3.13], [6.85, 3.36, 1.58], [2.51, 8.02, 5.23], [8.99, 1.81, 1.08], [9.46, 9.04, 6.78], [7.45, 10.13, 2.18], [1.5, 4.03, 7.4]], "Zr": [[10.13, 6.18, 5.13], [9.49, 0.43, 4.1], [1.26, 4.33, 10.64], [6.83, 8.43, 8.74]]}}, "density": {"method": "The volume that VASP's r²SCAN+rVV10 gave after the learned potential's quench.", "known_error": "It was 4% from the measured density (root mean square) in 45 oxide glasses and dense films.", "g_per_cm3": 7.27}, "thermal_conductivity": {"method": "Calculated by the harmonic theory of Allen and Feldman, in r²SCAN+rVV10 without spin, by our plane-wave PAW DFT code. That relaxed the cell's atoms again at its volume, to 0.003 eV/Å, and found its force constants by perturbation theory, at 500 eV and Γ. They were interpolated to 4×4×4 wavevectors, with the long-ranged forces of the Born charges. A mode's diffusivity sums its couplings to the others by the heat flux, and we gave that sum's delta function a Gaussian's standard deviation of 1.2 meV, which is four spacings of the lower half of the modes. The modes have Bose–Einstein statistics, and the structure is frozen at every temperature. Anharmonicity, the long free paths of sound waves, any electrons' heat and a film's interfaces are left out.", "known_error": "It usually reads low, and it failed its check on films. For about 55 bulk oxide glasses at room temperature, it gave a median 0.8 of the measured value, and 0.65 to 1.1 for eight in ten. About a quarter of those were measured as diffusivities, which we multiplied by our own heat capacities. For 19 oxide and nitride films the median was 0.8 too, but that range was 0.5 to 1.6, and it predicted the changes between one laboratory's films no better than assuming none. In–Zn and In–Ga–Zn oxides read 0.45 to 0.75, and no oxide of Hf or Zr could be checked. Other temperatures are nearly unchecked, and the cold values can be much lower still, as Si₃N₄'s was at 100 K.", "at_300_k_w_per_m_k": 0.714, "along_x_y_and_z_at_300_k_w_per_m_k": [0.741, 0.746, 0.654], "by_temperature_w_per_m_k": {"100 K": 0.349, "150 K": 0.483, "200 K": 0.584, "250 K": 0.659, "300 K": 0.714, "400 K": 0.784, "500 K": 0.824, "600 K": 0.849}}, "dielectric_response": {"method": "Perturbation theory in r²SCAN+rVV10 by our DFT code, on a shifted 2×2×2 mesh, with the ions' part from the harmonic modes at Γ. One soft mode can dominate that part in a cell.", "known_error": "These weren't themselves checked against measurements. In 356 oxide cells both constants were a median 2% above those of a method in VASP, whose static constant erred by about 25% against measured oxides. That one was 1.6 to 1.8 times too high for five of nine films with much La or Zr, and only 0.4 to 0.6 of the four highest measured constants, those of Nb₂O₅, SrTa₂O₆, LaLuO₃ and a bismuth borate.", "electronic_dielectric_constant": 3.85, "static_dielectric_constant": 14.8, "mean_born_charges_e": {"Hf": 4.78, "O": -2.26, "Si": 3.54, "Zr": 5.12}}, "run_times": ["r²SCAN+rVV10 relaxation, perturbation theory with a field and Allen–Feldman sums in our DFT code (102 atoms): 901 s on 16 vCPUs (AMD EPYC)."]}